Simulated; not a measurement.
{"formula": "CmPoCl", "space_group": "Pnma", "property": "refractive index and optical absorption", "method": {"name": "r²SCAN+rVV10 by independent particles, moved to HSE06's gap, without excitons, local fields, phonons or spin–orbit coupling", "program": "dft", "known_error": "In our test on PbTe, whose gap spin–orbit coupling nearly closes, this method falsely made it a solar cell of 28% efficiency."}, "notes": ["In a magnet one shift for all transitions is crude, and those within an ion's own shell, which colour many such crystals, are missing. With Cm and Po, spin–orbit coupling could lower the edge by anything from almost nothing to about 1.2 eV, and no value from this spectrum is corrected for that. If p, d or f levels of Cm and Po form a band edge, spin–orbit coupling mixes them, which can brighten a weak or forbidden transition, though not one that parity forbids. r²SCAN+rVV10 misplaces the f levels of Cm, so the transitions from or to them are unreliable.", "Spin–orbit coupling, which is left out, may change the gap and this spectrum.", "The onsets share the error of HSE06's gap. We have no test on such magnets, and in our tests on four magnetic dioxides of actinides HSE06 missed the measured gap by 0.3 eV on average.", "The remaining notes are on the crystal's structure and ground state.", "Nearly all the compounds of Cm and Po from which the hull is built are copies of like elements' compounds, so a missing competing phase is likelier than usual.", "The ground state's band edges weren't searched for again with spin–orbit coupling, so its gap with that may be too wide. The ground state's two gaps alone don't show whether spin–orbit coupling has inverted the bands.", "Without spin–orbit coupling, the gap in r²SCAN+rVV10 of a compound of Pb, Bi or Po can be far wider than the real one, as it is in PbTe and Bi₂Te₃.", "With spin–orbit coupling a gap in r²SCAN+rVV10 is usually too narrow, unless the bands are inverted, so it needn't be nearer the real one than the gap without.", "r²SCAN+rVV10 can choose the wrong magnetic order, or give one to a crystal that really has none."], "caution": "Some of these results are doubtful; see the notes after them.", "structure": {"cell": {"a": 7.89, "b": 4.437, "c": 9.438}, "sites": [["Cm", "4c", 0.2298, 0.25, 0.1302], ["Po", "4c", 0.4631, 0.25, 0.8343], ["Cl", "4c", 0.3651, 0.25, 0.442]], "relaxed_in": "r²SCAN+rVV10", "starting_structure": "a guess, made by putting other elements into another crystal's structure, with its cell estimated from like compounds, by learned potentials and a fit to DFT's volumes"}, "values": {"refractive_index_at_long_wavelengths": 2.99, "electronic_permittivity": 8.95, "refractive_index_at_589_nm": 3.84, "refractive_index_at_589_nm_by_polarisation": {"along a": 3.88, "along b": 3.97, "along c": 3.68}, "birefringence_at_long_wavelengths": 0.119, "birefringence_at_589_nm": 0.291, "abbe_number": null, "onset_of_direct_absorption_at_1_per_μm_eV": 1.97, "onset_above_band_gap_eV": 0.47, "onset_of_direct_absorption_at_10_per_μm_eV": 2.16, "direct_absorption_at_589_nm_per_μm": 6.5, "efficiency_of_an_ideal_solar_cell_0.5_μm_thick_by_direct_absorption_percent": 17.7}, "ground_state": {"method": "r²SCAN+rVV10", "program": "dft", "energy_above_hull_meV_per_atom": 16, "magnetic_order": "antiferromagnetic"}, "notes_on_the_results": {"notes": ["Spin–orbit coupling takes much of r²SCAN+rVV10's gap, so this spectrum, which lacks it, may be far from the real one.", "Every transition is moved up by 0.35 eV, which makes the least direct gap 1.50 eV, as in HSE06. That is also its band gap.", "The transition across r²SCAN+rVV10's least direct gap is forbidden or nearly so: its Kane energy 2|p|²/m is under 0.01 eV. The first transition at that point whose mean Kane energy is 1 eV or more lies 1.21 eV higher.", "Direct absorption that is under 1 per μm, but can still matter in a thick piece, begins at the least direct gap of 1.50 eV.", "The polarisations' onsets lie close together: their spread, from where one reaches 1 per μm to where all do, is 0.03 eV.", "Up to 8 eV, the mean ε₂, smoothed by 0.1 eV, has peaks of 5.9 at 2.5 eV and 13 at 4.5 eV.", "Light of 589 nm lies above the direct gap, so the index there is the real part of a complex one, which we haven't tested and which can change fast with the wavelength. The mean index doesn't rise from 656 nm to 486, where it is 3.50 and 3.32, so it has no Abbe number.", "Sunlight (AM1.5G) offers 29.1 mA/cm² above the band gap of 1.50 eV, of which a film 500 nm thick on a mirror, with no reflection at its front, absorbs 16.3. With only the radiative loss of a perfect absorber with that gap, a film's efficiency would be 17.7%.", "The remaining notes are on the crystal's structure and ground state.", "The crystal lies 16 meV per atom above another structure of this formula, one built by analogy in space group P4/nmm."]}, "run_times": {"this_property": ["HSE06 single point with band energies (24 atoms, 8 k-points, bands at 4 k-points, spin-polarised): 11 min on 32 vCPUs (Intel Xeon).", "PBEsol+U single point (24 atoms, 4 k-points, spin-polarised): 29 s on 4 vCPUs (Intel Xeon).", "HSE06 single point (24 atoms, 8 k-points, spin-polarised): 6.0 min on 32 vCPUs (Intel Xeon).", "r²SCAN+rVV10 single point with independent-particle optics, 2 runs (24 atoms, 72 k-points, spin-polarised): 3.9 min (1 k-point for the optics, 133 empty bands) and 1.9 h (214 empty bands, k·p interpolation between the k-points) on 16 vCPUs (Intel Xeon).", "Together these used 40 vCPU-hours."]}}